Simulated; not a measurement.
{"formula": "MgTiNb", "space_group": "P4/nmm", "property": "plasma frequency and Fermi velocity", "method": {"name": "r²SCAN", "program": "The DFT code and BoltzTraP2 26.3.1", "known_error": "In our tests on 28 metals, its plasma frequencies missed the measured ones by 13% in the median and were mostly too high, most of all in the magnets Fe and FeSn, at 1.7 and 2.6 times the measured."}, "notes": ["BoltzTraP2 interpolated the bands from 180 irreducible k-points. The sums over the Fermi surface are at 300 K, without spin–orbit coupling. The plasma frequency is Drude's, unscreened. All electrons are taken to have one mean free path λ, which isn't calculated. Correlations that make electrons heavier are left out."], "structure": {"origin_choice": 2, "cell": {"a": 3.307, "c": 10.558}, "sites": [["Mg", "2c", 0.25, 0.25, 0.0944], ["Ti", "2c", 0.25, 0.25, 0.7192], ["Nb", "2c", 0.25, 0.25, 0.4248]], "relaxed_in": "r²SCAN", "starting_structure": "a calculated one from the Alexandria database"}, "values": {"plasma_frequency_eV": 3.74, "rms_fermi_velocity_1e5_m_per_s": 3.52, "resistivity_times_mean_free_path_1e-16_ohm_m2": 12.9, "lowest_plasma_frequency_eV": 3.39, "highest_plasma_frequency_eV": 3.9, "resistivity_times_mean_free_path_along_best_axis_1e-16_ohm_m2": 11.9, "resistivity_times_mean_free_path_along_worst_axis_1e-16_ohm_m2": 15.3}, "ground_state": {"method": "r²SCAN", "program": "dft", "energy_above_hull_meV_per_atom": 53, "magnetic_order": "none"}, "notes_on_the_results": {"notes": ["The plasma frequency is 3.90 eV in the ab plane and 3.39 along c, with a root mean square of 3.74. On their own k-mesh, these sums have 0.83 states per eV and atom at the Fermi level.", "The resistivity times λ is 11.9 × 10⁻¹⁶ Ω m² in the ab plane and 15.3 along c, with a harmonic mean of 12.9."]}, "run_times": {"this_property": ["r²SCAN single point with band energies, 2 runs (6 atoms, 392 k-points): 10 s (bands at 72 k-points) and 11 s (bands at 180 k-points) on 4 vCPUs (AMD EPYC).", "r²SCAN single point with band energies (6 atoms, 392 k-points, bands at 320 k-points): 9 s on 16 vCPUs (AMD EPYC).", "BoltzTraP2, band interpolation and Boltzmann transport, 2 runs (6 atoms, 7 bands): 3 s (72 irreducible k-points) and 4 s (180 irreducible k-points) on 4 vCPUs (AMD EPYC).", "Together these used 4.3 vCPU-minutes."]}}